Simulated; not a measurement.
{"formula": "Bi2Te2S", "space_group": "R-3m", "property": "pair of antisites", "of": {"defect": "Bi and Te on each other's sites", "charge": 0}, "method": {"name": "r²SCAN+rVV10 supercell, relaxed in a fixed cell", "program": "dft", "known_error": "It wasn't checked against measurement; in seven tests a larger cell changed it by up to 0.34 eV, and may change it by more where the two atoms aren't neighbours or leave their sites."}, "notes": ["Two nearby atoms of unlike elements, from among Bi and Te, were exchanged in a supercell of 60 atoms that repeats every 12.8 Å, and all atoms were relaxed in the fixed cell.", "Only the neutral defect was calculated, though in a crystal with a gap a charged one may cost less.", "The values leave out spin–orbit coupling.", "The remaining notes are on the crystal's structure and ground state.", "The ground state's two gaps alone don't show whether spin–orbit coupling has inverted the bands.", "Without spin–orbit coupling, the gap in r²SCAN+rVV10 of a compound of Pb, Bi or Po can be far wider than the real one, as it is in PbTe and Bi₂Te₃.", "With spin–orbit coupling a gap in r²SCAN+rVV10 is usually too narrow, unless the bands are inverted, so it needn't be nearer the real one than the gap without."], "caution": "The crystal's structure or ground state is in some doubt; see the notes after the results.", "values": {"energy_to_exchange_two_nearby_atoms_eV": 1.5}, "structure": {"cell": {"a": 4.256, "c": 30.54}, "sites": [["Bi", "6c", 0, 0, 0.3901], ["Te", "6c", 0, 0, 0.2185], ["S", "3a", 0, 0, 0]], "relaxed_in": "r²SCAN+rVV10", "starting_structure": "a measured one from the Crystallography Open Database"}, "ground_state": {"method": "r²SCAN+rVV10", "program": "dft", "energy_above_hull_meV_per_atom": 0, "magnetic_order": "none"}, "notes_on_the_results": {"notes": ["The pair is Bi–Te (3.03 Å), whose exchange takes 1.50 eV.", "The mean distance to the atoms that were nearest to each site goes from 3.02 to 3.06 Å with Te on Bi's site and from 3.03 to 3.05 Å with Bi on Te's site.", "The crystal's gap in r²SCAN+rVV10 is 0.60 eV, and the swap leaves no level deep in it, and no free electrons or holes.", "A learned potential (PET-OMat) gave DFT its first guess, and found no other low minimum by pushing the atoms around this pair, leaving aside any in which it goes back.", "The remaining notes are on the crystal's structure and ground state.", "Learned potentials relaxed some other structures of this formula and put them higher, and DFT didn't calculate them, so one may still be lower."]}, "run_times": {"this_property": ["The learned potential PET-OMat, relaxations of a supercell with an antisite pair (60 atoms, 1 defect position): 28 s on 16 vCPUs (Intel Xeon).", "r²SCAN+rVV10 relaxation in a fixed cell, 2 runs (60 atoms, 8 k-points, 6 steps): 11 to 13 min each on 16 vCPUs.", "r²SCAN+rVV10 single point, 3 runs (60 atoms): from 5.3 min (3×3×3 k-mesh) to 9.0 min (8 k-points, spin-polarised) on 16 vCPUs (AMD EPYC), summing to 20 min.", "r²SCAN+rVV10 single point, 2 runs (5 atoms): 11 s (96 k-points) and 19 s (324 k-points) on 4 vCPUs (AMD EPYC).", "Together these used 12 vCPU-hours.", "Its runs, timed or not, include those on the perfect crystal."]}}